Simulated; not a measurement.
{"title": "Infrared bands before and after a step. First ligand exchange, on amorphous SiO₂ with 4.1 OH per nm²: SiMe₃(OEt) binds at O–H and loses Me as CH₄", "sort": "first ligand exchange", "process": "Steps of this sort occur in an inhibitor's adsorption for area-selective deposition. These molecules and this surface are one of many combinations that were calculated for comparison, and need not be a working process.", "equation": "O–H* + SiMe₃(OEt) → O–SiMe₂(OEt)* + CH₄", "notation": "A star marks what is bound to the surface. Me is methyl and OEt is ethoxo.", "surface": "amorphous SiO₂ with 4.1 OH per nm²", "molecules": ["SiMe₃(OEt), ethoxytrimethylsilane", "CH₄, methane"], "series": [{"series": "on several surfaces: SiMe₃(OEt) binds at X–H and loses Me as CH₄", "what_changes": "the surface", "here": "amorphous SiO₂ with 4.1 OH per nm²"}, {"series": "on amorphous SiO₂ with 4.1 OH per nm²: a precursor of Si binds at O–H and loses Me as CH₄", "what_changes": "the rest of the precursor", "here": "SiMe₃(OEt)"}, {"series": "on amorphous SiO₂ with 4.1 OH per nm²: SiMe₃(OEt) binds at O–H and loses L as HL", "what_changes": "which ligand L reacts", "here": "Me"}], "method": {"structures": "The slab was cut from a glass that the learned potential PET-MAD-S 1.6 quenched from the melt, and that r²SCAN+rVV10 relaxed to zero stress. Its lower part is held, and the cut bonds there are capped with H or OH. That potential chose which silanols to condense, and annealed the top, and r²SCAN+rVV10 then chose among several forms. This is one patch of 1.5 nm² of one glass, whose sites differ from each other and from other patches'. It has strained small rings, and hollows about 5 Å deep. A learned potential (or in a few steps a rule) proposed the step's product, and r²SCAN+rVV10 in our DFT code relaxed it and the surface before the step. Lower forms may exist. The periodic cell is 12.05 by 12.04 Å at 91°, with about 10 Å of vacuum along z. For this record each method relaxed all but the 34 held atoms again, in that same cell, by our quasi-Newton optimiser on VASP's forces, to 0.015 eV/Å unless a doubt says otherwise.", "dft": "Plane-wave PAW DFT in VASP 6.6.1, with a cutoff of 520 eV, the Γ point alone, Gaussian smearing of 0.01 eV, a dipole correction, and no spin unless a note says so. A value is r²SCAN+rVV10's unless it names another method.", "vibrations": "Each method's force constants are from central differences of its forces, at ±0.03 Å, or ±0.015 Å for an H on C, N, O, F or another H. Only the atoms whose positions are listed move: the added and the reacting groups, some other groups whose bond to H the step stretches, shortens or turns, and some of the atoms that hold them. The others are held in place, and atoms that a translation of the slab relates share their constants.", "bands": "A band gathers nearby modes with one assignment, and gives their summed intensity and their mean wavenumber, weighted by the intensities of r²SCAN+rVV10's modes. Another method's modes, and those with every moving H replaced by D, are matched by overlap, and left out where that is poor. Modes under 300 cm⁻¹ aren't given, nor the slab's own, nor most that are dark because like groups move out of phase. A band's coupling is the kinetic energy that the held neighbours would have as free masses, as a share of its own. It's stated from 4%, where the band is less sure, and the band is left out from 8%, or from 30% for a ligand's own motion. Some that are given still lie among the slab's own phonons, and would mix with them.", "assignments": "Our code makes the assignments, by each bond's share of the potential energy and the bends' kinetic energies. Shares are rough for bends, and for bonds in a ring or a bridge, so a name with a share under half is unsure too. “On” lists a group's bonded neighbours, and a dash says nothing of a bond's order. Symmetric and antisymmetric compare a bridge's bonds to like atoms, and otherwise the like bonds of the atom that is named first. A skeletal bend changes the directions of the named atom's bonds to heavy atoms. Its share is scaled down above 1100 cm⁻¹, where such motion is mostly recoil. A group is called hydrogen-bonded if its H points towards a C, N, O or F within 2.2 Å, and weakly so within 2.6 Å. Those limits are 2.3 and 2.9 Å for a heavier chalcogen or halogen, and 1.8 and 2.05 Å for a hydride. A force constant is the Cartesian one between the bond's two atoms, along the bond, and not a valence one.", "intensities": "An intensity is the usual double-harmonic one, per mole of cells, for only the named directions of the field. The normal one is from the slope of the whole cell's dipole, so it includes the slab's screening, and is that for a field in the vacuum. That slope is found from the forces in fields of ±0.1 V/Å in PBEsol, and otherwise from the displacements. The in-plane one sums both directions, from PBEsol's Born charges by perturbation theory, with no dipole correction. These are rough on so few k-points, and what their sum misses zero by is taken off the slab's own heavy atoms. ", "anharmonicity": "“With anharmonicity” is an estimate for stretches of H, which takes each bond as a Morse oscillator whose exponent is from DFT's forces at ±0.06 Å, with one exponent for all of a carbon's H. It's rough for hydrogen-bonded groups."}, "known_errors": ["Against 27 measured bands of groups on oxides and nitrides, mostly as powders or films, r²SCAN+rVV10's wavenumbers (with anharmonicity for stretches of H, and otherwise harmonic) are a median 1.5% off, or 27 cm⁻¹, with 11 too high. 25 are within 6%, and the worst is 9% off. Of 24 differences of 20 cm⁻¹ or more between like bands, 19 have the right sign, and their median error is 60%. 2 more measured bands couldn't be matched with a calculated one. 1 hadn't finished, and couldn't turn the verdict. That missed our marks, which were a median of 2.5%, nine in ten within 6%, four signs in five, and differences to 50%.", "Intensities weren't checked on surfaces. In 21 measured bands of 8 small gases, r²SCAN+rVV10's are a median 18% off, and lie between 0.7 and 1.6 times the measured ones, which are themselves unsure by 10 to 20%.", "The former's intensities of over 10 km/mol changed by a median of under 1% (at most 87%).", "The former's intensities of over 10 km/mol changed by a median 3% (at most 25%).", "Wavenumbers are unscaled, and are for this one structure at rest, with its periodic images moving in phase. Overtones, Fermi resonances, line widths, temperature, other conformers and sites, and coupling to groups that are held are all left out."], "before_the_step": {"moving_atoms": "Si₄H₄O₄", "modes_given": "13 of 36", "bands": [{"assignment": "O–H stretch of OH on Si", "at": "O92 O100", "modes": 2, "harmonic_per_cm": {"r²SCAN+rVV10": 3843, "rev-vdW-DF2": 3716, "PBEsol": 3743}, "range_per_cm": [3831, 3861], "by_field_per_cm": {"normal": 3859, "in_plane": 3835}, "with_anharmonicity_per_cm": 3657, "harmonic_with_D_per_cm": 2799, "bond_Å": {"r²SCAN+rVV10": 0.959, "rev-vdW-DF2": 0.97, "PBEsol": 0.97}, "force_constant_eV_per_Å2": 50.8}, {"assignment": "O–H stretch of hydrogen-bonded OH on Si", "at": "O96", "modes": 1, "harmonic_per_cm": {"r²SCAN+rVV10": 3604, "rev-vdW-DF2": 3445, "PBEsol": 3364}, "with_anharmonicity_per_cm": 3388, "harmonic_with_D_per_cm": 2624, "bond_Å": {"r²SCAN+rVV10": 0.972, "rev-vdW-DF2": 0.985, "PBEsol": 0.991}, "force_constant_eV_per_Å2": 44.4, "hydrogen_bond": "1.90 Å from H to O"}, {"assignment": "O–H stretch of hydrogen-bonded OH on Si", "at": "O98", "modes": 1, "harmonic_per_cm": {"r²SCAN+rVV10": 3443, "rev-vdW-DF2": 3288, "PBEsol": 3166}, "with_anharmonicity_per_cm": 3197, "harmonic_with_D_per_cm": 2510, "normal_intensity_km_per_mol": {"r²SCAN+rVV10": 0.1, "rev-vdW-DF2": 0.0, "PBEsol": 0.1}, "bond_Å": {"r²SCAN+rVV10": 0.978, "rev-vdW-DF2": 0.992, "PBEsol": 1.0}, "force_constant_eV_per_Å2": 41.0, "hydrogen_bond": "1.68 Å from H to O"}, {"assignment": "bend of OH on Si", "at": "O96", "modes": 1, "harmonic_per_cm": {"r²SCAN+rVV10": 1142, "rev-vdW-DF2": 1143, "PBEsol": 1176}, "harmonic_with_D_per_cm": 856}, {"assignment": "Si–O stretch of OH on Si", "at": "O98", "share_percent": 46, "mixed_with": "bend of OH on Si (33%); motion of the slab's own bonds (20%)", "modes": 1, "harmonic_per_cm": {"r²SCAN+rVV10": 1063, "rev-vdW-DF2": 1039, "PBEsol": 1057}, "normal_intensity_km_per_mol": {"r²SCAN+rVV10": 1.9, "rev-vdW-DF2": 0.0, "PBEsol": 0.0}, "in_plane_intensity_km_per_mol": {"PBEsol": 41}, "bond_Å": {"r²SCAN+rVV10": 1.596, "rev-vdW-DF2": 1.607, "PBEsol": 1.602}, "force_constant_eV_per_Å2": 32.1}, {"assignment": "Si–O stretch of OH on Si", "at": "O92 O96 O98 O100", "share_percent": 73, "mixed_with": "motion of the slab's own bonds (16%)", "modes": 4, "harmonic_per_cm": {"r²SCAN+rVV10": 964, "rev-vdW-DF2": 935, "PBEsol": 944}, "range_per_cm": [917, 998], "by_field_per_cm": {"normal": 992, "in_plane": 952}, "harmonic_with_D_per_cm": 918, "bond_Å": {"r²SCAN+rVV10": 1.621, "rev-vdW-DF2": 1.635, "PBEsol": 1.632}, "force_constant_eV_per_Å2": 27.8}, {"assignment": "bend of OH on Si", "at": "O100", "share_percent": 59, "mixed_with": "motion of the slab's own bonds (23%); Si–O stretch of OH on Si (16%)", "coupling_percent": 5, "modes": 1, "harmonic_per_cm": {"r²SCAN+rVV10": 870, "rev-vdW-DF2": 851, "PBEsol": 853}}, {"assignment": "bend of OH on Si", "at": "O92", "share_percent": 69, "mixed_with": "motion of the slab's own bonds (19%)", "coupling_percent": 5, "modes": 1, "harmonic_per_cm": {"r²SCAN+rVV10": 832, "rev-vdW-DF2": 818, "PBEsol": 814}}, {"assignment": "torsion of OH on Si", "at": "O96", "coupling_percent": 6, "modes": 1, "harmonic_per_cm": {"r²SCAN+rVV10": 504, "rev-vdW-DF2": 508, "PBEsol": 566}, "harmonic_with_D_per_cm": 365}], "strongest_left_out_for_their_coupling": ["torsion of OH on Si"], "positions_Å": "Si71 10.31 0.70 13.22; Si72 8.24 6.46 13.48; Si74 7.39 1.85 13.63; Si79 11.20 6.60 13.58; O92 11.28 0.95 14.50; H93 11.18 0.40 15.27; O96 8.34 5.11 14.38; H97 9.25 4.93 14.68; O98 7.32 2.75 14.94; H99 7.54 3.70 14.82; O100 11.11 5.31 14.58; H101 11.84 4.69 14.65"}, "after_the_step": {"moving_atoms": "Si₅C₄H₁₄O₅", "modes_given": "44 of 84", "bands": [{"assignment": "O–H stretch of hydrogen-bonded OH on Si", "at": "O96", "modes": 1, "harmonic_per_cm": {"r²SCAN+rVV10": 3483, "rev-vdW-DF2": 3316, "PBEsol": 3175}, "with_anharmonicity_per_cm": 3246, "harmonic_with_D_per_cm": 2537, "bond_Å": {"r²SCAN+rVV10": 0.979, "rev-vdW-DF2": 0.993, "PBEsol": 1.003}, "force_constant_eV_per_Å2": 41.3, "hydrogen_bond": "1.82 Å from H to O"}, {"assignment": "O–H stretch of hydrogen-bonded OH on Si", "at": "O98", "modes": 1, "harmonic_per_cm": {"r²SCAN+rVV10": 3382, "rev-vdW-DF2": 3221}, "with_anharmonicity_per_cm": 3127, "harmonic_with_D_per_cm": 2467, "normal_intensity_km_per_mol": {"r²SCAN+rVV10": 0.5, "rev-vdW-DF2": 0.6}, "bond_Å": {"r²SCAN+rVV10": 0.981, "rev-vdW-DF2": 0.995, "PBEsol": 1.007}, "force_constant_eV_per_Å2": 39.8, "hydrogen_bond": "1.67 Å from H to O"}, {"assignment": "O–H stretch of hydrogen-bonded OH on Si", "at": "O100", "modes": 1, "harmonic_per_cm": {"r²SCAN+rVV10": 3213, "rev-vdW-DF2": 3047, "PBEsol": 2847}, "with_anharmonicity_per_cm": 2922, "harmonic_with_D_per_cm": 2350, "bond_Å": {"r²SCAN+rVV10": 0.989, "rev-vdW-DF2": 1.004, "PBEsol": 1.017}, "force_constant_eV_per_Å2": 36.8, "hydrogen_bond": "1.69 Å from H to O"}, {"assignment": "antisymmetric C–H stretch of CH₃ on Si", "at": "C107 C111", "modes": 4, "harmonic_per_cm": {"r²SCAN+rVV10": 3113, "rev-vdW-DF2": 3024, "PBEsol": 3044}, "range_per_cm": [3106, 3118], "with_anharmonicity_per_cm": 2987, "harmonic_with_D_per_cm": 2302, "normal_intensity_km_per_mol": {"r²SCAN+rVV10": 3.3, "rev-vdW-DF2": 4.6, "PBEsol": 3.7}, "bond_Å": {"r²SCAN+rVV10": 1.093, "rev-vdW-DF2": 1.102, "PBEsol": 1.103}, "force_constant_eV_per_Å2": 30.3}, {"assignment": "antisymmetric C–H stretch of CH₃ on C", "at": "C115", "modes": 2, "harmonic_per_cm": {"r²SCAN+rVV10": 3110, "rev-vdW-DF2": 3018, "PBEsol": 3039}, "range_per_cm": [3104, 3118], "by_field_per_cm": {"normal": 3116, "in_plane": 3106}, "with_anharmonicity_per_cm": 2984, "harmonic_with_D_per_cm": 2304, "normal_intensity_km_per_mol": {"r²SCAN+rVV10": 15, "rev-vdW-DF2": 5.7, "PBEsol": 8.7}, "bond_Å": {"r²SCAN+rVV10": 1.092, "rev-vdW-DF2": 1.102, "PBEsol": 1.103}, "force_constant_eV_per_Å2": 30.1}, {"assignment": "antisymmetric C–H stretch of CH₂ on C and O", "at": "C116", "mixed_with": "antisymmetric C–H stretch of CH₃ on C (17%)", "modes": 1, "harmonic_per_cm": {"r²SCAN+rVV10": 3082, "rev-vdW-DF2": 3000, "PBEsol": 2997}, "with_anharmonicity_per_cm": 2955, "harmonic_with_D_per_cm": 2284, "normal_intensity_km_per_mol": {"r²SCAN+rVV10": 2.3, "rev-vdW-DF2": 0.3, "PBEsol": 0.6}, "in_plane_intensity_km_per_mol": {"PBEsol": 0.5}, "bond_Å": {"r²SCAN+rVV10": 1.093, "rev-vdW-DF2": 1.101, "PBEsol": 1.105}, "force_constant_eV_per_Å2": 29.8}, {"assignment": "symmetric C–H stretch of CH₃ on Si", "at": "C107 C111", "modes": 2, "harmonic_per_cm": {"r²SCAN+rVV10": 3029, "rev-vdW-DF2": 2946, "PBEsol": 2953}, "range_per_cm": [3024, 3029], "with_anharmonicity_per_cm": 2904, "harmonic_with_D_per_cm": 2177, "normal_intensity_km_per_mol": {"r²SCAN+rVV10": 0.8, "rev-vdW-DF2": 0.9, "PBEsol": 1.0}, "in_plane_intensity_km_per_mol": {"PBEsol": 12}, "bond_Å": {"r²SCAN+rVV10": 1.093, "rev-vdW-DF2": 1.102, "PBEsol": 1.103}, "force_constant_eV_per_Å2": 30.3}, {"assignment": "symmetric C–H stretch of CH₃ on C", "at": "C115", "share_percent": 59, "mixed_with": "symmetric C–H stretch of CH₂ on C and O (28%)", "modes": 1, "harmonic_per_cm": {"r²SCAN+rVV10": 3027, "rev-vdW-DF2": 2945, "PBEsol": 2958}, "with_anharmonicity_per_cm": 2901, "harmonic_with_D_per_cm": 2175, "normal_intensity_km_per_mol": {"r²SCAN+rVV10": 0.1, "rev-vdW-DF2": 0.0, "PBEsol": 3.8}, "in_plane_intensity_km_per_mol": {"PBEsol": 4.9}, "bond_Å": {"r²SCAN+rVV10": 1.093, "rev-vdW-DF2": 1.102, "PBEsol": 1.103}, "force_constant_eV_per_Å2": 30.0}, {"assignment": "symmetric C–H stretch of CH₂ on C and O", "at": "C116", "share_percent": 68, "mixed_with": "symmetric C–H stretch of CH₃ on C (18%)", "modes": 1, "harmonic_per_cm": {"r²SCAN+rVV10": 3021, "rev-vdW-DF2": 2938, "PBEsol": 2953}, "with_anharmonicity_per_cm": 2894, "harmonic_with_D_per_cm": 2200, "normal_intensity_km_per_mol": {"r²SCAN+rVV10": 0.4, "rev-vdW-DF2": 0.0, "PBEsol": 3.8}, "in_plane_intensity_km_per_mol": {"PBEsol": 12}, "bond_Å": {"r²SCAN+rVV10": 1.095, "rev-vdW-DF2": 1.104, "PBEsol": 1.105}, "force_constant_eV_per_Å2": 29.1}, {"assignment": "scissor of CH₂ on C and O", "at": "C116", "share_percent": 79, "mixed_with": "antisymmetric deformation of CH₃ on C (16%)", "modes": 1, "harmonic_per_cm": {"r²SCAN+rVV10": 1502, "rev-vdW-DF2": 1459, "PBEsol": 1441}, "harmonic_with_D_per_cm": 1108, "normal_intensity_km_per_mol": {"r²SCAN+rVV10": 0.5, "rev-vdW-DF2": 0.9, "PBEsol": 1.3}, "in_plane_intensity_km_per_mol": {"PBEsol": 4.6}}, {"assignment": "antisymmetric deformation of CH₃ on C", "at": "C115", "modes": 2, "harmonic_per_cm": {"r²SCAN+rVV10": 1467, "rev-vdW-DF2": 1425, "PBEsol": 1408}, "range_per_cm": [1466, 1476], "harmonic_with_D_per_cm": 1055, "normal_intensity_km_per_mol": {"r²SCAN+rVV10": 1.5, "rev-vdW-DF2": 1.4, "PBEsol": 2.2}, "in_plane_intensity_km_per_mol": {"PBEsol": 5.6}}, {"assignment": "antisymmetric deformation of CH₃ on Si", "at": "C107 C111", "modes": 4, "harmonic_per_cm": {"r²SCAN+rVV10": 1445, "rev-vdW-DF2": 1405, "PBEsol": 1382}, "range_per_cm": [1431, 1449], "harmonic_with_D_per_cm": 1042, "normal_intensity_km_per_mol": {"r²SCAN+rVV10": 6.4, "rev-vdW-DF2": 5.9, "PBEsol": 7.6}, "in_plane_intensity_km_per_mol": {"PBEsol": 12}}, {"assignment": "umbrella of CH₃ on C", "at": "C115", "share_percent": 48, "mixed_with": "wag of CH₂ on C and O (43%)", "modes": 2, "harmonic_per_cm": {"r²SCAN+rVV10": 1400, "rev-vdW-DF2": 1364, "PBEsol": 1347}, "range_per_cm": [1384, 1402], "harmonic_with_D_per_cm": 1185, "normal_intensity_km_per_mol": {"r²SCAN+rVV10": 1.5, "rev-vdW-DF2": 1.2, "PBEsol": 1.7}, "in_plane_intensity_km_per_mol": {"PBEsol": 26}}, {"assignment": "twist of CH₂ on C and O", "at": "C116", "share_percent": 79, "modes": 1, "harmonic_per_cm": {"r²SCAN+rVV10": 1309, "rev-vdW-DF2": 1270, "PBEsol": 1268}, "normal_intensity_km_per_mol": {"r²SCAN+rVV10": 2.4, "rev-vdW-DF2": 3.5, "PBEsol": 15}, "in_plane_intensity_km_per_mol": {"PBEsol": 110}}, {"assignment": "umbrella of CH₃ on Si", "at": "C107 C111", "modes": 2, "harmonic_per_cm": {"r²SCAN+rVV10": 1280, "rev-vdW-DF2": 1252, "PBEsol": 1226}, "range_per_cm": [1278, 1285], "harmonic_with_D_per_cm": 1023, "normal_intensity_km_per_mol": {"r²SCAN+rVV10": 28, "rev-vdW-DF2": 21, "PBEsol": 37}, "in_plane_intensity_km_per_mol": {"PBEsol": 67}}, {"assignment": "bend of OH on Si", "at": "O96", "modes": 1, "harmonic_per_cm": {"r²SCAN+rVV10": 1210, "rev-vdW-DF2": 1207, "PBEsol": 1256}, "harmonic_with_D_per_cm": 885}, {"assignment": "rock of CH₃ on C", "at": "C115", "share_percent": 40, "mixed_with": "rock of CH₂ on C and O (40%)", "modes": 1, "harmonic_per_cm": {"r²SCAN+rVV10": 1169, "rev-vdW-DF2": 1140, "PBEsol": 1149}}, {"assignment": "antisymmetric Si–O stretch of O on two Si", "at": "O92", "modes": 1, "harmonic_per_cm": {"r²SCAN+rVV10": 1120, "rev-vdW-DF2": 1090, "PBEsol": 1087}, "harmonic_with_D_per_cm": 1124, "bond_Å": {"r²SCAN+rVV10": 1.619, "rev-vdW-DF2": 1.633, "PBEsol": 1.629}, "force_constant_eV_per_Å2": 26.0}, {"assignment": "rock of CH₃ on C", "at": "C115", "share_percent": 41, "mixed_with": "C–C stretch of CH₃ on C (31%)", "modes": 1, "harmonic_per_cm": {"r²SCAN+rVV10": 1115, "rev-vdW-DF2": 1082, "PBEsol": 1080}}, {"assignment": "bend of OH on Si", "at": "O98 O100", "share_percent": 50, "modes": 2, "harmonic_per_cm": {"r²SCAN+rVV10": 1079, "rev-vdW-DF2": 1063, "PBEsol": 1098}, "range_per_cm": [1067, 1081], "by_field_per_cm": {"normal": 1070, "in_plane": 1079}}, {"assignment": "O–C stretch of CH₂ on C and O", "at": "C116", "share_percent": 37, "mixed_with": "C–C stretch of CH₃ on C (22%)", "modes": 1, "harmonic_per_cm": {"r²SCAN+rVV10": 1043, "rev-vdW-DF2": 1017, "PBEsol": 1040}, "bond_Å": {"r²SCAN+rVV10": 1.445, "rev-vdW-DF2": 1.455, "PBEsol": 1.445}, "force_constant_eV_per_Å2": 16.9}, {"assignment": "Si–O stretch of OH on Si", "at": "O98", "share_percent": 64, "mixed_with": "bend of OH on Si (18%); motion of the slab's own bonds (16%)", "modes": 1, "harmonic_per_cm": {"r²SCAN+rVV10": 1001, "rev-vdW-DF2": 975, "PBEsol": 992}, "bond_Å": {"r²SCAN+rVV10": 1.598, "rev-vdW-DF2": 1.61, "PBEsol": 1.606}, "force_constant_eV_per_Å2": 31.4}, {"assignment": "Si–O stretch of OH on Si", "at": "O96 O100", "modes": 2, "harmonic_per_cm": {"r²SCAN+rVV10": 956, "rev-vdW-DF2": 925, "PBEsol": 941}, "range_per_cm": [932, 963], "by_field_per_cm": {"normal": 962, "in_plane": 955}, "harmonic_with_D_per_cm": 954, "bond_Å": {"r²SCAN+rVV10": 1.621, "rev-vdW-DF2": 1.635, "PBEsol": 1.632}, "force_constant_eV_per_Å2": 26.7}, {"assignment": "Si–O stretch of O on C and Si", "at": "O117", "share_percent": 29, "mixed_with": "C–C stretch of CH₃ on C (28%)", "modes": 1, "harmonic_per_cm": {"r²SCAN+rVV10": 947, "rev-vdW-DF2": 915, "PBEsol": 919}, "bond_Å": {"r²SCAN+rVV10": 1.663, "rev-vdW-DF2": 1.68, "PBEsol": 1.681}, "force_constant_eV_per_Å2": 20.8}, {"assignment": "rock of CH₃ on Si", "at": "C107 C111", "share_percent": 62, "modes": 2, "harmonic_per_cm": {"r²SCAN+rVV10": 852, "rev-vdW-DF2": 832, "PBEsol": 822}, "range_per_cm": [843, 864]}, {"assignment": "antisymmetric Si–C stretch of CH₃ on Si", "at": "C107 C111", "share_percent": 53, "mixed_with": "skeletal bend at Si on two C and two O (21%); rock of CH₃ on Si (18%)", "modes": 1, "harmonic_per_cm": {"r²SCAN+rVV10": 823, "rev-vdW-DF2": 802, "PBEsol": 802}, "harmonic_with_D_per_cm": 739, "bond_Å": {"r²SCAN+rVV10": 1.845, "rev-vdW-DF2": 1.857, "PBEsol": 1.851}, "force_constant_eV_per_Å2": 16.3}, {"assignment": "rock of CH₃ on C", "at": "C115", "share_percent": 41, "mixed_with": "rock of CH₂ on C and O (40%)", "modes": 1, "harmonic_per_cm": {"r²SCAN+rVV10": 805, "rev-vdW-DF2": 779, "PBEsol": 773}, "harmonic_with_D_per_cm": 587, "normal_intensity_km_per_mol": {"r²SCAN+rVV10": 0.9, "rev-vdW-DF2": 0.5, "PBEsol": 0.4}}, {"assignment": "torsion of OH on Si", "at": "O98", "share_percent": 47, "mixed_with": "motion of the slab's own bonds (30%); skeletal bend at Si on four O (16%)", "coupling_percent": 8, "modes": 1, "harmonic_per_cm": {"r²SCAN+rVV10": 790, "rev-vdW-DF2": 785, "PBEsol": 845}, "normal_intensity_km_per_mol": {"r²SCAN+rVV10": 0.7, "rev-vdW-DF2": 0.4, "PBEsol": 0.3}}, {"assignment": "torsion of OH on Si", "at": "O100", "modes": 1, "harmonic_per_cm": {"r²SCAN+rVV10": 754, "rev-vdW-DF2": 747, "PBEsol": 823}, "harmonic_with_D_per_cm": 541}, {"assignment": "rock of CH₃ on Si", "at": "C107 C111", "share_percent": 66, "mixed_with": "antisymmetric Si–C stretch of CH₃ on Si (26%)", "modes": 1, "harmonic_per_cm": {"r²SCAN+rVV10": 685, "rev-vdW-DF2": 674, "PBEsol": 666}, "harmonic_with_D_per_cm": 546, "normal_intensity_km_per_mol": {"r²SCAN+rVV10": 0.9, "rev-vdW-DF2": 13, "PBEsol": 3.8}}], "strongest_left_out_for_their_coupling": ["symmetric Si–C stretch of CH₃ on Si", "Si–O stretch of O on C and Si", "rock of CH₃ on Si", "skeletal bend at Si on two C and two O", "skeletal bend at Si on four O", "torsion of OH on Si"]}, "difference_spectrum": {"about": "r²SCAN+rVV10's harmonic spectrum of the moving groups alone, after the step less before, for a field along the normal, with Gaussian lines 20 cm⁻¹ wide at half height. These are its largest peaks above 1020 cm⁻¹ that come from the bands given, each as the km/mol of one line of the same height. A band that only shifts makes a loss beside a gain, though one of the two can be too low or too weak to be listed. Gases aren't included. Nor are any groups that were held, whose intensities can change by as much or more, as an adsorbate screens or turns them.", "peaks": [{"per_cm": 3861, "mostly": "O–H stretch of OH on Si"}, {"per_cm": 3833, "mostly": "O–H stretch of OH on Si"}, {"per_cm": 3604, "mostly": "O–H stretch of hydrogen-bonded OH on Si"}, {"per_cm": 3483, "mostly": "O–H stretch of hydrogen-bonded OH on Si"}, {"per_cm": 3213, "mostly": "O–H stretch of hydrogen-bonded OH on Si"}, {"per_cm": 3116, "gain": 16, "mostly": "antisymmetric C–H stretch of CH₃ on C"}, {"per_cm": 1444, "gain": 5.4, "mostly": "antisymmetric deformation of CH₃ on Si"}, {"per_cm": 1283, "gain": 27, "mostly": "umbrella of CH₃ on Si"}, {"per_cm": 1210, "mostly": "bend of OH on Si"}, {"per_cm": 1145, "mostly": "bend of OH on Si"}, {"per_cm": 1120, "mostly": "antisymmetric Si–O stretch of O on two Si"}, {"per_cm": 1043, "mostly": "O–C stretch of CH₂ on C and O"}], "held_groups": "By PBEsol's forces in fields of ±0.1 V/Å, and with each bond as a local mode, the held bonds' stretches' summed normal intensity goes from 22 to 13 km/mol for 2 O–H."}, "run_times": ["r²SCAN+rVV10 relaxation in VASP, after a rough warm-up in PBEsol, 2 runs (101 to 117 atoms): 354 to 1,930 s each on 32 vCPUs (AMD EPYC).", "r²SCAN+rVV10 force constants and dipole derivatives by finite differences in VASP, after a rough warm-up in PBEsol, 16 runs (101 to 117 atoms): 888 to 10,016 s each on 32 vCPUs (AMD EPYC, Intel Xeon).", "rev-vdW-DF2 relaxation in VASP, after a rough warm-up in PBEsol, 2 runs (101 to 117 atoms): 1,492 to 2,187 s each on 16 vCPUs (AMD EPYC, Intel Xeon).", "rev-vdW-DF2 force constants and dipole derivatives by finite differences in VASP, after a rough warm-up in PBEsol, 12 runs (101 to 117 atoms): 645 to 6,060 s each on 16 vCPUs (AMD EPYC, Intel Xeon).", "PBEsol relaxation in VASP, after a rough warm-up in PBEsol, 2 runs (101 to 117 atoms): 990 to 1,736 s each on 16 vCPUs (AMD EPYC).", "PBEsol force constants and dipole derivatives by finite differences in VASP, after a rough warm-up in PBEsol, 12 runs (101 to 117 atoms): 440 to 3,117 s each on 16 vCPUs (AMD EPYC, Intel Xeon).", "PBEsol Born charges by perturbation theory in VASP, after a rough warm-up in PBEsol, 2 runs (101 to 117 atoms): 2,007 to 4,014 s each on 16 vCPUs (AMD EPYC, Intel Xeon).", "PBEsol forces in two fields along the normal in VASP, after a rough warm-up in PBEsol, 2 runs (101 to 117 atoms): 307 to 453 s each on 16 vCPUs (AMD EPYC, Intel Xeon)."]}